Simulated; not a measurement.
{"formula": "SrLaRh4", "space_group": "F-43m", "property": "surface energy and work function", "of": {"face": "(1 0 0)", "termination": "half a plane of Sr, with 2 Rh at 0.96 Å beneath it as cut"}, "method": {"name": "r²SCAN on a slab", "program": "dft", "known_error": "In our r²SCAN tests, work functions were 0.2 eV too low on average and up to 0.7 (37 faces of 16 crystals), and five elements' mean surface energies within 21% of measurement; compounds' are untested."}, "notes": ["The surface stress is rough: in our test on one face of a metal, it went from 0.8 to 1.9 N/m with the mesh and the thickness.", "The cut leaves half of one plane on each side, and a face that ends in a whole plane can have very different values.", "The cut breaks 20.4 Sr–Rh (3.18 Å), 13.6 La–Rh (3.18 Å), 13.6 Rh–Rh (2.71 Å) and 6.8 Sr–La (3.32 Å) bonds per nm², for the two new faces together.", "The slab is bare and stoichiometric. A learned potential (PET-OMat) chose its cut and starting positions, from which r²SCAN relaxed it. A reconstruction may have been missed, and no other thickness was tried."], "structure": {"cell": {"a": 7.673}, "sites": [["Sr", "4a", 0, 0, 0], ["La", "4c", 0.25, 0.25, 0.25], ["Rh", "16e", 0.625, 0.625, 0.625]], "relaxed_in": "r²SCAN", "starting_structure": "a calculated one from the Alexandria database", "slab": {"atoms": 48, "thickness_A": 15.3, "surface_cell": {"a": 7.67, "b": 7.67, "gamma": 90.0}}}, "values": {"surface_energy_J_per_m2": 1.49, "work_function_eV": 3.02, "tensile_surface_stress_averaged_over_directions_N_per_m": 2.0, "outer_atoms_move_out_from_slab_middle_A": {"Sr": 0.05}}, "ground_state": {"method": "r²SCAN", "program": "dft", "energy_above_hull_meV_per_atom": 0, "magnetic_order": "none"}, "notes_on_the_results": {"notes": ["Another cut of this face gives 1.53 J/m², as the mean of its two sides.", "Another cut of this face gives 1.45 J/m²."]}, "run_times": {"this_property": ["The learned potential PET-OMat, first guess at the structure, which DFT may not use (6 atoms): 10 s on 4 vCPUs (AMD EPYC).", "The learned potential PET-OMat, screening and relaxations of candidate slabs, 3 runs (at most 112 atoms): from 66 s (1 face) to 2.6 min (7 faces) on 16 vCPUs (AMD EPYC), summing to 5.0 min.", "r²SCAN relaxation in a fixed cell, 7 runs (cell with vacuum): from 25 s (24 atoms, 49 k-points, 5 steps) to 3.3 min (48 atoms, 28 k-points, 11 steps) on 16 vCPUs, summing to 8.6 min.", "r²SCAN single point, 9 runs: from 20 s (24 atoms, 100 k-points, cell with vacuum) to 2.1 min (48 atoms, 60 k-points, cell with vacuum) on 16 vCPUs, summing to 10 min.", "r²SCAN single point, 3 runs (6 atoms): from 62 s (1,700 k-points) to 1.8 min (1,920 k-points) on 4 vCPUs, summing to 4.3 min.", "Together these used 6.6 vCPU-hours.", "These runs were for 7 cuts of its faces together."]}}